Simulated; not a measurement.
{"formula": "Na2DyIO6", "space_group": "P2_1/c", "property": "band gap", "method": {"name": "HSE06, without phonons or spin–orbit coupling, but for the values that name the coupling", "program": "our DFT code", "known_error": "In our tests on crystals other than halides to which it gave 4 to 6 eV, HSE06 missed 14 measured band gaps by 0.4 eV on average, nearly always too narrow, and 28 edges of absorption by as much, either way."}, "notes": ["Real 4f levels can lie within the gap, and absorb light below it.", "Coordinates of k are in the reciprocal axes of the conventional cell.", "The remaining notes are on the crystal's structure and ground state.", "Dy is calculated as trivalent, with its 4f electrons held in the core, so their moment and levels are left out. Its PAW file is pslibrary's, regenerated with an added f projector that was set by agreement with VASP.", "The ground state's values with spin–orbit coupling are our DFT code's without it, plus the changes that VASP finds in r²SCAN, since our DFT code can't add it with our PAW files that hold 4f electrons in the core."], "structure": {"cell": {"a": 5.57, "b": 5.678, "c": 9.699, "beta": 124.89}, "sites": [["Na", "4e", 0.258, 0.0378, 0.7493], ["Dy", "2a", 0, 0, 0], ["I", "2d", 0.5, 0, 0.5], ["O", "4e", 0.1846, 0.0282, 0.2735], ["O", "4e", 0.2717, 0.6853, 0.0434], ["O", "4e", 0.3704, 0.2284, 0.0494]], "relaxed_in": "r²SCAN", "starting_structure": "a calculated one from the Alexandria database"}, "values": {"band_gap_eV": 4.65, "gap_type": "indirect, but nearly direct", "valence_top_at": "zone-boundary point k = (0.5, 0, 0)", "conduction_bottom_at": "Γ", "least_direct_gap_eV": 4.66, "least_direct_gap_at": "Γ", "band_gap_with_spin_orbit_eV": 4.64, "least_direct_gap_with_spin_orbit_eV": 4.66}, "ground_state": {"method": "r²SCAN", "program": "our DFT code", "energy_above_hull_meV_per_atom": 0, "band_gap_eV": 3.46, "band_gap_with_spin_orbit_eV": 3.46, "magnetic_order_without_4f_moments": "none"}, "notes_on_the_results": {"notes": ["The gap with spin–orbit coupling is HSE06's, less the 0.01 eV that the coupling takes from the gap in VASP's r²SCAN on this structure. That is only an estimate. The least direct gap with it is estimated in the same way. The coupling can't be added in our DFT code, since our PAW files with 4f electrons in the core are only scalar-relativistic."]}, "run_times": {"this_property": ["Our DFT code, HSE06 single point with band energies (20 atoms, 24 k-points, bands at 4 k-points): 52 s on 16 vCPUs (AMD EPYC)."]}}